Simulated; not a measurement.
{"material": "amorphous Al₇₃Zr₁₀Si₉Li₈ oxide", "family": "silicate glasses and oxynitrides", "design": {"base": "Al", "second": "Si", "second_percent": 9, "third": "Li", "third_percent": 8, "fourth": "Zr", "fourth_percent": 10, "nitrogen": 0}, "nominal_atomic_percent": {"Al": 29.03, "Li": 3.18, "O": 60.24, "Si": 3.58, "Zr": 3.98}, "method": "One cell of this glass, which learned potentials quenched from the melt and DFT then relaxed. One cell's values scatter about the glass's. Springs kept the hot anions from pairing. So fast a quench leaves more disorder than a real glass has, and the composition may really crystallise or unmix. VASP then calculated the cells in r²SCAN+rVV10 at one k-point, without spin. A cell counts as relaxed if no force is over 0.15 eV/Å. A learned potential proposes how the ions follow a strain or a field, and directions in which it slides are pinned. That can leave one cell's modulus a fifth too high. The moduli are Voigt's averages, an upper bound. Neighbours are counted within 1.32 times the cation's usual distance to its three nearest anions, and their means are over the cations. The mean bond length averages each kind of bond's median. The formation energy is from the elements' crystals and molecules, whose runs had their own cutoff and k-meshes, with no correction. The electrons' responses are plain r²SCAN's. The spectrum is of independent electrons on a finer mesh, with the empty bands raised by HSE06's shift. Tauc's line is fitted where α is 30,000 to 200,000 per cm, and no gap is given where it ends well below the cells' lowest transitions. The index is at 633 nm, from ε∞ in a finite field, with that spectrum's dispersion.", "check_against_measurements": {"summary": "Against measurements on dense films and bulk glasses of oxides and oxynitrides, this method's mean error, and its root-mean-square error in a change, were: density 1% low and 5% (45 cases); Young's modulus 18% low and 21% (29 cases); index 1% high and 3% (34 cases); dielectric constant κ 3% low and 37% (76 cases); Tauc gap 13% low and 23% (31 cases, and 1 with no value). Over amorphous materials of all sorts, they were 1% high and 2% for 50 bond lengths, and 1% high and 13% for 53 coordination numbers. No formation energy or thermal conductivity was compared.", "properties": {"density": {"bar": "met", "least_change_taken_as_resolved": "12%"}, "Young's modulus": {"bar": "missed, with an error in a change of 21% (23% among films), against a bar of 11% and 64% for predicting no change", "least_change_taken_as_resolved": "26%"}, "refractive index": {"bar": "missed, with an error in a change of 4.1% among films, against a bar of 3.5% and 19% for predicting no change", "least_change_taken_as_resolved": "7%"}, "dielectric constant κ": {"bar": "missed, with an error in a change of 37% (45% among films), against a bar of 15% and 90% for predicting no change", "least_change_taken_as_resolved": "45%"}, "Tauc gap": {"bar": "missed, with an error in a change of 23%, against a bar of 9% and 39% for predicting no change", "least_change_taken_as_resolved": "26%"}, "mean bond length": {"bar": "missed, with an error in a change of 2.7% among films, against a bar of 2% and 22% for predicting no change", "least_change_taken_as_resolved": "4%"}, "mean coordination number": {"bar": "missed, with an error in a change of 13% (15% among films), against a bar of 10% and 69% for predicting no change", "least_change_taken_as_resolved": "17%"}}}, "atoms_in_the_cell": {"Al": 29, "Li": 3, "O": 61, "Si": 4, "Zr": 4}, "density_g_per_cm3": 3.247, "youngs_modulus_gpa": 129.605, "mean_coordination": 4.675, "mean_bond_length_angstrom": 1.859, "formation_energy_ev_per_atom": -3.191, "bulk_modulus_gpa": 99.974, "shear_modulus_gpa": 50.472, "failures": [], "structure_from_the_learned_potential": {"cubic_cell_side_angstrom": 10.488, "positions_angstrom": {"Al": [[7.464, 6.29, 0.948], [0.41, 2.585, 0.274], [5.451, 0.676, 7.533], [3.445, 2.257, 0.796], [2.552, 4.894, 1.002], [3.468, 4.948, 4.936], [5.123, 3.187, 2.941], [10.035, 8.878, 4.852], [3.727, 3.374, 7.708], [9.058, 3.8, 2.386], [7.3, 1.468, 3.638], [4.948, 6.701, 6.632], [1.103, 1.105, 7.949], [0.882, 3.866, 4.622], [1.356, 10.076, 0.265], [1.052, 6.451, 3.38], [4.128, 9.952, 10.399], [3.699, 7.975, 4.07], [6.846, 10.206, 9.659], [10.28, 1.114, 2.895], [5.29, 4.828, 10.415], [8.322, 1.315, 6.848], [2.59, 1.958, 3.855], [0.706, 3.852, 7.926], [1.944, 7.546, 1.103], [9.176, 8.295, 0.605], [8.887, 4.392, 6.423], [6.369, 9.029, 2.177], [7.581, 7.154, 6.495]], "Li": [[2.079, 7.777, 6.826], [8.606, 3.595, 9.479], [9.317, 0.659, 10.08]], "O": [[1.749, 5.242, 8.157], [10.203, 10.164, 3.757], [5.875, 2.28, 4.335], [5.148, 8.729, 3.433], [8.486, 9.42, 9.921], [5.927, 6.375, 0.238], [2.004, 3.304, 0.509], [10.143, 4.69, 3.519], [9.95, 0.71, 7.149], [9.013, 6.113, 5.994], [0.08, 2.478, 9.03], [0.271, 0.956, 1.092], [5.07, 10.217, 8.941], [2.135, 2.68, 7.823], [3.072, 8.693, 5.542], [6.773, 3.873, 10.221], [0.506, 8.646, 6.317], [2.83, 0.716, 0.225], [6.033, 8.149, 6.639], [7.844, 4.25, 4.862], [9.591, 3.552, 0.773], [8.828, 2.141, 3.024], [4.939, 2.1, 10.402], [7.196, 7.462, 4.51], [4.161, 6.6, 5.046], [7.115, 10.271, 3.138], [3.708, 2.165, 2.532], [7.918, 3.029, 7.087], [0.925, 2.357, 3.446], [4.887, 0.005, 6.008], [8.97, 6.548, 10.463], [10.12, 7.401, 3.808], [0.651, 10.278, 9.142], [2.637, 3.303, 4.934], [8.334, 7.395, 8.111], [7.481, 1.29, 10.312], [0.217, 7.481, 8.812], [4.23, 4.319, 1.317], [2.774, 0.419, 4.463], [0.401, 8.592, 0.956], [7.201, 0.318, 7.859], [2.414, 7.649, 2.892], [1.291, 5.87, 1.715], [4.954, 4.5, 4.05], [8.534, 8.886, 5.965], [5.138, 2.391, 7.358], [2.784, 6.285, 10.381], [6.483, 2.522, 1.984], [1.779, 5.502, 4.626], [2.473, 0.239, 7.165], [5.747, 9.647, 0.662], [7.77, 7.92, 1.714], [2.798, 8.855, 0.293], [3.717, 7.009, 7.906], [0.056, 3.714, 6.224], [4.172, 4.61, 6.543], [7.659, 0.819, 5.311], [4.085, 4.578, 9.09], [9.559, 4.924, 8.338], [6.454, 5.672, 6.707], [7.874, 5.15, 2.218]], "Si": [[3.042, 5.891, 8.811], [9.451, 6.471, 8.864], [6.465, 2.4, 0.36], [3.218, 10.252, 5.838]], "Zr": [[8.468, 6.102, 4.002], [9.807, 9.099, 7.789], [6.073, 3.744, 5.82], [6.609, 9.447, 5.115]]}}, "structure_relaxed_by_dft": {"cubic_cell_side_angstrom": 10.489, "positions_angstrom": {"Al": [[7.463, 6.294, 0.953], [0.411, 2.588, 0.271], [5.446, 0.672, 7.541], [3.445, 2.257, 0.789], [2.552, 4.894, 1.009], [3.477, 4.95, 4.932], [5.122, 3.183, 2.938], [10.026, 8.882, 4.855], [3.732, 3.372, 7.712], [9.06, 3.805, 2.379], [7.301, 1.477, 3.637], [4.954, 6.703, 6.631], [1.103, 1.11, 7.952], [0.89, 3.866, 4.619], [1.357, 10.076, 0.27], [1.047, 6.453, 3.382], [4.127, 9.948, 10.404], [3.7, 7.975, 4.073], [6.843, 10.2, 9.659], [10.277, 1.117, 2.891], [5.29, 4.833, 10.417], [8.323, 1.316, 6.854], [2.593, 1.952, 3.853], [0.706, 3.852, 7.923], [1.94, 7.548, 1.103], [9.177, 8.302, 0.609], [8.893, 4.393, 6.429], [6.369, 9.032, 2.184], [7.59, 7.169, 6.493]], "Li": [[2.074, 7.764, 6.843], [8.604, 3.574, 9.459], [9.315, 0.661, 10.081]], "O": [[1.743, 5.243, 8.168], [10.181, 10.173, 3.761], [5.866, 2.271, 4.334], [5.155, 8.729, 3.445], [8.484, 9.415, 9.918], [5.925, 6.384, 0.236], [2.003, 3.304, 0.516], [10.151, 4.696, 3.517], [9.951, 0.711, 7.154], [9.012, 6.115, 5.995], [0.084, 2.48, 9.029], [0.27, 0.959, 1.096], [5.066, 10.218, 8.946], [2.138, 2.681, 7.819], [3.073, 8.685, 5.551], [6.775, 3.878, 10.212], [0.504, 8.648, 6.314], [2.83, 0.717, 0.222], [6.036, 8.153, 6.637], [7.852, 4.24, 4.866], [9.593, 3.555, 0.769], [8.83, 2.15, 3.023], [4.94, 2.108, 10.4], [7.219, 7.483, 4.511], [4.173, 6.6, 5.044], [7.109, 10.284, 3.136], [3.706, 2.16, 2.527], [7.922, 3.031, 7.097], [0.921, 2.354, 3.454], [4.882, 10.487, 6.016], [8.965, 6.556, 10.466], [10.122, 7.404, 3.817], [0.65, 10.283, 9.148], [2.646, 3.304, 4.925], [8.341, 7.393, 8.109], [7.481, 1.286, 10.31], [0.227, 7.481, 8.82], [4.231, 4.32, 1.316], [2.77, 0.411, 4.465], [0.4, 8.595, 0.957], [7.195, 0.321, 7.86], [2.414, 7.656, 2.895], [1.291, 5.873, 1.718], [4.959, 4.498, 4.044], [8.533, 8.895, 5.981], [5.136, 2.385, 7.352], [2.785, 6.289, 10.387], [6.489, 2.528, 1.984], [1.791, 5.5, 4.616], [2.467, 0.241, 7.169], [5.746, 9.648, 0.668], [7.771, 7.927, 1.717], [2.797, 8.854, 0.295], [3.718, 7.005, 7.901], [0.062, 3.719, 6.219], [4.176, 4.61, 6.544], [7.663, 0.828, 5.313], [4.086, 4.578, 9.091], [9.56, 4.922, 8.331], [6.462, 5.681, 6.695], [7.871, 5.15, 2.221]], "Si": [[3.041, 5.891, 8.816], [9.457, 6.469, 8.869], [6.469, 2.403, 0.356], [3.215, 10.246, 5.844]], "Zr": [[8.47, 6.101, 4.004], [9.817, 9.098, 7.798], [6.078, 3.74, 5.816], [6.61, 9.462, 5.118]]}}, "run_times": ["melt and quench on the learned potential PET-MAD-S 1.6 (with VASP's single points, to correct its pressure), 6 runs (98 to 102 atoms): 5,940 to 7,756 s each on 4 vCPUs (AMD EPYC).", "r²SCAN+rVV10 relaxation in VASP, 6 runs (98 to 102 atoms): 211 to 524 s each on 16 vCPUs (AMD EPYC, Intel Xeon).", "r²SCAN response to a field in VASP, 4 runs (98 to 102 atoms): 979 to 1,784 s each on 16 vCPUs (AMD EPYC, Intel Xeon).", "r²SCAN+rVV10 force constants in VASP, 4 runs (98 to 102 atoms): 381 to 562 s each on 16 vCPUs (AMD EPYC, Intel Xeon).", "r²SCAN+rVV10 elastic constants in VASP, 6 runs (98 to 102 atoms): 528 to 1,093 s each on 16 vCPUs (AMD EPYC, Intel Xeon).", "HSE06 levels in VASP, 4 runs (98 to 102 atoms): 147 to 168 s each on 16 vCPUs (AMD EPYC, Intel Xeon).", "r²SCAN optical spectrum in VASP, 4 runs (98 to 102 atoms): 330 to 810 s each on 16 vCPUs (AMD EPYC, Intel Xeon)."]}